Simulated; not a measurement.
{"formula": "TiS3", "space_group": "P2_1/m", "property": "the electronic and static permittivities, Born charges and optical vibrations at Γ", "method": {"name": "the dielectric response, starting from the crystal as relaxed in HSE06+D3", "program": "our DFT code", "run_in": "HSE06+D3", "as_run": ["Our DFT code calculated the response to a field and the vibrations at Γ by perturbation theory in HSE06+D3, for the relaxed crystal. The force constants come from a coarser k-mesh than usual, and are corrected by the change that r²SCAN shows between the two."], "by_quantity": ["birefringence: HSE06+D3, of the electrons alone, at long wavelengths; in size", "refractive index: HSE06+D3, of the electrons alone, at long wavelengths"], "in_general": "Perturbation theory gives the electronic permittivity and, except in most magnets, the Born charges. Where it can't take the ground state's functional, another stands in. Harmonic vibrations give the ions' part. Against measurements, r²SCAN's electronic permittivity was typically 5% off (HSE06's 2%), at worst 31% high or 66% low, and the top frequency 3%. Across 120 crystals, r²SCAN's static permittivity was typically 4% off below 20, and 21% above. Our DFT code gives the electrons' response and force constants. A repeat uses VASP. Our own scripts take slopes where runs give only forces or Berry phases, impose symmetry and sum rules, find the modes, and apply Gonze and Lee's formulas."}, "notes": ["Our DFT code calculated the response to a field and the vibrations at Γ by perturbation theory in HSE06+D3, for the relaxed crystal. The force constants come from a coarser k-mesh than usual, and are corrected by the change that r²SCAN shows between the two."], "structure": {"cell": {"a": 4.865, "b": 3.353, "c": 8.576, "beta": 97.28}, "sites": [["Ti", "2e", 0.2156, 0.25, 0.3444], ["S", "2e", 0.0347, 0.25, 0.8256], ["S", "2e", 0.6202, 0.25, 0.832], ["S", "2e", 0.7381, 0.25, 0.4489]], "relaxed_in": "HSE06+D3", "starting_structure": "a measured one from the Crystallography Open Database"}, "values": {"electronic_permittivity": 9.32, "static_permittivity": 12.3, "refractive_index": 3.054, "birefringence": 0.823, "lowest_optical_vibration_at_Γ_in_cm⁻¹": 91, "highest_vibration_at_Γ_without_the_longitudinal_shift_in_cm⁻¹": 589, "highest_vibration_at_Γ_with_the_longitudinal_shift_in_cm⁻¹": 589}, "notes_on_the_results": {"notes": ["Electronic permittivity ε∞, with the ions held: 11.53 along b, and from 6.62 to 9.82 in the plane of a and c, with a mean of 9.32. Well below the gap and above the vibrations, the mean gives a refractive index of 3.054, and the birefringence is 0.823. Light that passes straight through the layers has indices of 3.134 and 3.396, which differ by 0.262.", "Born charges in e, as means over directions: Ti +3.09 (principal values +1.63, +2.20 and +5.45), S1 −0.74 (principal values −1.52, −0.81 and +0.10), S2 −0.69 (principal values −1.59, −0.72 and +0.25), S3 −1.67 (principal values −2.33, −1.78 and −0.89).", "Static permittivity, with the ions free and the cell held: 18.7 along b, and from 7.01 to 11.2 in the plane of a and c, with a mean of 12.3. For a field straight across the layers it is 7.01. Of the 2.99 that the ions add to the mean, 2.35 comes from the vibration at 307 cm⁻¹ (kinetic energy 66% Ti and 34% S) and 0.29 from that at 364 cm⁻¹ (59% Ti and 41% S). The lowest vibration that adds 0.1 or more is at 236 cm⁻¹ (100% S), and adds 0.18. The polar vibrations' mean frequency, weighted by what each adds and taken over inverse squares, is 309 cm⁻¹. That leaves out those under 236 cm⁻¹, which together add only 0.04.", "Optical vibrations at Γ, without the longitudinal shift, run from 91 to 589 cm⁻¹, and number 21. The lowest one's kinetic energy is 93% S, and the highest one's 97% S. With the field that a long polar wave brings, the highest frequency in any direction is 589 cm⁻¹."]}, "run_times": {"this_calculation": ["Our DFT code, HSE06+D3 DFPT Γ-point phonons with their ground state (8 atoms, 72 k-points): 2.3 min on 16 vCPUs (AMD EPYC).", "Our DFT code, r²SCAN DFPT Γ-point phonons with their ground state, 2 runs (8 atoms): 16 s (72 k-points) and 31 s (288 k-points) on 16 vCPUs (Intel Xeon).", "Our DFT code, HSE06 single point (8 atoms, 60 k-points): 12 s on 16 vCPUs (Intel Xeon).", "Our DFT code, HSE06 DFPT permittivity and Born charges with their ground state (8 atoms, 60 k-points, 840-point k-mesh for the field's response in a reduced basis, 24-point k-mesh for the exact exchange in that response): 14 min on 32 vCPUs (AMD EPYC).", "Together these used 8.1 vCPU-hours."]}}